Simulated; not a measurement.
{"formula": "Ba2Pd3In5", "space_group": "Ibam", "property": "electric field gradients and quadrupole couplings", "method": {"name": "r²SCAN", "program": "dft", "known_error": "In our tests on 74 crystals, 83 quadrupole couplings of various elements lay typically 10% from the measured ones, and within 25% four times in five, though small ones can be far off."}, "notes": ["Spin–orbit coupling is left out, which can move the gradients at and beside In. In our tests it moved some heavy elements' by next to nothing, and Bi's in Bi₂Se₃ by over half."], "caution": "Some of these results are doubtful; see the notes after them.", "structure": {"cell": {"a": 11.013, "b": 13.938, "c": 6.785}, "sites": [["Ba", "8j", 0.2358, 0.1238, 0], ["Pd", "4a", 0, 0, 0.25], ["Pd", "8j", 0.132, 0.3843, 0], ["In", "4b", 0.5, 0, 0.25], ["In", "8g", 0, 0.2723, 0.25], ["In", "8j", 0.1221, 0.8785, 0]], "relaxed_in": "r²SCAN", "starting_structure": "a calculated one from the Alexandria database"}, "values": {"sites": null}, "ground_state": {"method": "r²SCAN", "program": "dft", "energy_above_hull_meV_per_atom": 32, "magnetic_order": "none"}, "notes_on_the_results": {"notes": ["The gradients are for atoms at rest. Vzz is the tensor's principal value of largest size, in 10²¹ V/m², and η its asymmetry. C_Q is the size of eQVzz/h, for ¹¹⁵In, which has spin 9/2 and Q = +772 mb (Stone, IAEA, INDC(NDS)-0833, 2021). A site's number counts its element's sites in the structure's order. None is given as a value, since a gradient at In didn't settle.", "The gradient at In1 didn't settle, since its Vzz of about −0.55 changes by 0.16 on a coarser mesh of k-points.", "At In2, Vzz = +4.50 at 76° to its shortest bond (to Pd) and η = 0.95, so ¹¹⁵In has C_Q = 84.0 MHz and its highest NQR line at 12.9 MHz.", "At In3, Vzz = −5.61 at 32° to its shortest bond (to Pd) and η = 0.58, so ¹¹⁵In has C_Q = 105 MHz and its highest NQR line at 17.0 MHz.", "By Löwdin's projections, In2's p orbital along the axis of Vzz holds 0.63 electrons, and the two across it 0.69 each on average; In3's p orbital along the axis of Vzz holds 0.72 electrons, and the two across it 0.67 each on average. These counts move charge from anions to cations, so they compare only between sites with like neighbours, and to about 0.03 electron. In our tests an imbalance of under 0.2 electron followed the gradient poorly.", "Vzz at other sites: Ba +3.13, Pd1 +6.36, Pd2 −1.86.", "At another element's site that isn't called unsure, a coarser mesh of k-points may change the gradient by up to a quarter, or by 0.04 × 10²¹ V/m² where it is small."]}, "run_times": {"this_property": ["r²SCAN single point with electric field gradients, 2 runs (20 atoms): 28 s (192 k-points) and 48 s (360 k-points) on 16 vCPUs (Intel Xeon).", "r²SCAN single point (20 atoms, 192 k-points): 42 s on 16 vCPUs (Intel Xeon).", "Together these used 31 vCPU-minutes."]}}